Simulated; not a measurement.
{"formula": "BaTa2N4", "space_group": "Cc", "property": "electric field gradients and quadrupole couplings", "method": {"name": "r²SCAN", "program": "dft", "known_error": "In our tests on 74 crystals, 83 quadrupole couplings of various elements lay typically 10% from the measured ones, and within 25% four times in five, though small ones can be far off."}, "notes": ["The gradients are for atoms at rest. Vzz is the tensor's principal value of largest size. A coupling is the size of eQVzz/h, for the isotope's tabulated quadrupole moment Q (Stone, IAEA, INDC(NDS)-0833, 2021). A site's number counts its element's sites in the structure's order.", "Spin–orbit coupling is left out, which can move the gradients at and beside Ta. In our tests it moved some heavy elements' by next to nothing, and Bi's in Bi₂Se₃ by over half.", "The remaining notes are on the crystal's structure and ground state.", "The gap in r²SCAN is typically 20 to 30% too narrow, by our tests."], "caution": "Some of these results are doubtful; see the notes after them.", "structure": {"cell": {"a": 8.543, "b": 13.991, "c": 6.14, "beta": 132.33}, "sites": [["Ba", "4a", 0, 0.1111, 0], ["Ta", "4a", 0.0827, 0.4337, 0.7185], ["Ta", "4a", 0.266, 0.2245, 0.7566], ["N", "4a", 0.0222, 0.2399, 0.3421], ["N", "4a", 0.1903, 0.4821, 0.5446], ["N", "4a", 0.2236, 0.3175, 0.9411], ["N", "4a", 0.2824, 0.0967, 0.9079]], "relaxed_in": "r²SCAN", "starting_structure": "a calculated one from the Alexandria database"}, "values": {"sites": {"Ba": {"Vzz_1e21_V_per_m2": -12.3, "asymmetry": 0.64, "isotope": "137Ba", "quadrupole_coupling_size_MHz": 70.0, "highest_NQR_line_MHz": 37.3}, "Ta1": {"Vzz_1e21_V_per_m2": 26.7, "asymmetry": 0.79, "isotope": "181Ta", "quadrupole_coupling_size_MHz": 2047, "highest_NQR_line_MHz": 409}, "Ta2": {"Vzz_1e21_V_per_m2": 12.2, "asymmetry": 0.32, "isotope": "181Ta", "quadrupole_coupling_size_MHz": 935, "highest_NQR_line_MHz": 198}, "N1": {"Vzz_1e21_V_per_m2": -1.19, "asymmetry": 0.94, "Vzz_axis": "at 27° to its shortest bond (to Ta)", "isotope": "14N", "quadrupole_coupling_size_MHz": 0.59, "highest_NQR_line_MHz": 0.581}, "N2": {"Vzz_1e21_V_per_m2": -2.03, "asymmetry": 0.45, "Vzz_axis": "at 17° to its shortest bond (to Ta)", "isotope": "14N", "quadrupole_coupling_size_MHz": 1.0, "highest_NQR_line_MHz": 0.865}, "N3": {"Vzz_1e21_V_per_m2": -1.76, "asymmetry": 0.51, "Vzz_axis": "at 22° to its shortest bond (to Ta)", "isotope": "14N", "quadrupole_coupling_size_MHz": 0.871, "highest_NQR_line_MHz": 0.764}, "N4": {"Vzz_1e21_V_per_m2": -1.51, "asymmetry": 0.84, "Vzz_axis": "at 13° to its shortest bond (to Ta)", "isotope": "14N", "quadrupole_coupling_size_MHz": 0.745, "highest_NQR_line_MHz": 0.716}}}, "ground_state": {"method": "r²SCAN", "program": "dft", "energy_above_hull_meV_per_atom": 34, "magnetic_order": "none"}, "notes_on_the_results": {"notes": ["By Löwdin's projections, N2's p orbital along the axis of Vzz holds 1.40 electrons, and the two across it 1.41 each on average; N3's p orbital along the axis of Vzz holds 1.39 electrons, and the two across it 1.39 each on average; N4's p orbital along the axis of Vzz holds 1.42 electrons, and the two across it 1.41 each on average. These counts move charge from anions to cations, so they compare only between sites with like neighbours, and to about 0.03 electron. In our tests an imbalance of under 0.2 electron followed the gradient poorly.", "Where the asymmetry is near 1, Vzz's sign and axis say little.", "The remaining notes are on the crystal's structure and ground state.", "The crystal lies 34 meV per atom above another structure of this formula, one from the Materials Project in space group Pa-3."]}, "run_times": {"this_property": ["r²SCAN single point with electric field gradients (14 atoms, 144 k-points): 36 s on 4 vCPUs (AMD EPYC).", "r²SCAN single point (14 atoms, 144 k-points): 36 s on 4 vCPUs (AMD EPYC).", "Together these used 4.8 vCPU-minutes."]}}